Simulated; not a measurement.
{"what": "The passage of one Ti atom through monolayer 1H-MoS₂ with two S vacancies, one in each face and as close as they can be, at 2% biaxial tension.", "series": ["Metals through monolayer 1H-MoS₂ with two S vacancies, one in each face and as close as they can be, at 2% biaxial tension (the metal changes)", "Ti through monolayer 1H-MoS₂ with two S vacancies, one in each face and as close as they can be, under biaxial tension (the strain changes)"], "method": "Plane-wave PAW DFT in our DFT code, with a smooth cutoff about 450 eV, Gaussian smearing of 0.01 eV, a dipole correction and a search for lower electronic states at each minimum and top. Structures, and every value that names no other method, are from r²SCAN+rVV10 on Γ alone, at its own lattice constant. The values of HSE06+rVV10, rev-vdW-DF2, RPBE are single points at those structures, and not their own minima or saddles. HSE06's rVV10 has our DFT code's own fitted damping. RPBE has no dispersion. Each value under energies includes the change that r²SCAN+rVV10 gave on a Γ-centred 3×3 k-mesh. The periodic cell is neutral, with one guest, and the sheet free-standing, with no substrate, metal film or field. Energies are static, with no zero-point or thermal terms, and with collinear spin and no spin–orbit coupling.", "search": "The learned potential PET-MAD-S 1.6 proposed the structures: it dropped the atom on up to ten spots of each face (or of one, where they're alike) and put it at 16 random places in the sheet, all within 2.5 Å of the defect's middle, and relaxed 8 ways through, of which 3 had their minima relaxed in DFT. The minima and tops given here were then relaxed in r²SCAN+rVV10, with every atom free and the cell fixed, the tops by a climbing elastic band. The atom was also dropped into the widest channel in r²SCAN+rVV10 itself. The path is the lowest over all those hops, which may be joined through copies by symmetry. Hops that looked far lower than the highest weren't climbed. No path was tried on which the atom stays behind in place of one of the sheet's, so a lower route may exist.", "lab_check": "The barriers are unchecked, as we found no measured one for a metal's passage through a known opening. Against related measurements, mostly on supported sheets or bulk crystals, r²SCAN+rVV10 missed two of our marks. Taking a top under the free atom's energy plus 0.3 eV as passable, it gave 4 of 5 reported outcomes (3 of them inferred with DFT's help), but not the only one that was blocked, Au at bilayer silica. For K on graphene it gave a binding 46% (0.46 eV) stronger, and a height just over 7% lower, than those on graphite, against marks of 25% and 7%. It met our marks on 6 bond lengths in graphene's holes (1.2% off on average; 4 are EXAFS fits of N-doped carbon powders) and on adatoms' sites and magnetism (5 of 6 right, but not Co's site).", "known_errors": "The search can miss a lower path or minimum. A second one, with other random starts and twice the effort, moved 5 of 58 random cases' barriers by over 0.1 eV: one down by 0.4 eV (53%), and four up by 8 to 14%. Another learned potential led DFT to a barrier over 0.1 eV lower in 2 of 27 (by 4 to 5%), and to such a deeper minimum in 1 of 28 (by 7% of its binding). Cells about twice as large moved 10 barriers by 0.05 eV on average (1.5% of their mean, but 45% of the smallest), and their binding energies by up to 7%, though the cases that depend most on the k-mesh weren't among them. In 4 cases VASP, on the same structures, differed by up to 0.02 eV in the barrier (at most 8%) and up to 0.13 eV in the binding energy (29% of that one).", "definitions": "A minimum counts if the guest has pulled none of the sheet's atoms from its place and lies within 3.3 Å of the defect's axis, or else only where no other was found. A landing is the lowest such one that an atom dropped from that side relaxed into, which can lie within the sheet, or at which the proposed paths stopped at over 2.1 Å from the middle on that side, if the way from there has the same top. A barrier is the path's top over that landing, so it leaves out the energy to get away again afterwards. The binding energy is the free atom's and the empty sheet's, less that of the deepest minimum that counts, which needn't lie on the path. A height is over the sheet's middle plane, as that lies about the atom. The solid metal is hcp Ti.", "empty_sheet": {"cell": "Mo27S52", "unstrained_lattice_constant_A": 3.172, "faces_are_alike": true, "widest_straight_channel_radius_to_the_nuclei_A": 1.77, "cell_moment_muB": {"r²SCAN+rVV10": 0.0, "HSE06+rVV10": 0.0, "rev-vdW-DF2": 0.0, "RPBE": 0.0}, "highest_filled_and_lowest_empty_level_from_the_upper_vacuum_eV": {"r²SCAN+rVV10": [-5.95, -5.02], "HSE06+rVV10": [-6.26, -4.85]}, "about": "This is the lowest form that was found from starts near the plain cut. One whose atoms have hopped to other sites could be lower.", "largest_move_as_the_opening_relaxed_A": 0.18}, "free_atom_moment_muB": {"r²SCAN+rVV10": 4.0, "HSE06+rVV10": 2.0, "rev-vdW-DF2": 3.47, "RPBE": 3.67}, "energies": {"barrier_from_above_eV": {"r²SCAN+rVV10": 2.78, "HSE06+rVV10": 2.7, "rev-vdW-DF2": 2.61, "RPBE": 2.87}, "binding_energy_eV": {"r²SCAN+rVV10": 5.1, "HSE06+rVV10": 5.15, "rev-vdW-DF2": 5.48, "RPBE": 4.7}, "top_over_the_free_atom_eV": {"r²SCAN+rVV10": -2.32, "HSE06+rVV10": -2.45, "rev-vdW-DF2": -2.87, "RPBE": -1.83}, "deepest_minimum_over_the_solid_metal_eV": {"r²SCAN+rVV10": -0.22}, "top_over_the_solid_metal_eV": {"r²SCAN+rVV10": 2.56}, "deepest_minimum_over_an_adatom_on_the_perfect_sheet_eV": {"r²SCAN+rVV10": -2.48, "HSE06+rVV10": -2.6, "rev-vdW-DF2": -2.74, "RPBE": -2.59}, "top_over_an_adatom_on_the_perfect_sheet_eV": {"r²SCAN+rVV10": 0.3, "HSE06+rVV10": 0.1, "rev-vdW-DF2": -0.13, "RPBE": 0.28}}, "agreement": {"barrier_from_above": "The 4 functionals span 0.26 eV (9% of r²SCAN+rVV10's value), and agree on the sign.", "binding_energy": "The 4 functionals span 0.78 eV (15% of r²SCAN+rVV10's value), and agree on the sign.", "top_over_the_free_atom": "The 4 functionals span 1.04 eV (45% of r²SCAN+rVV10's value), and agree on the sign."}, "rates": {"about": "log₁₀ of the passages a second of an atom at the upper landing, by Arrhenius's law with an assumed, and not calculated, attempt frequency of 10¹³ per second. It leaves out getting away on the far side, and the atom's leaving by easier ways.", "at_100_C": {"r²SCAN+rVV10": -24.5, "HSE06+rVV10": -23.5, "rev-vdW-DF2": -22.3, "RPBE": -25.8, "spread_in_decades": 3.5}, "at_400_C": {"r²SCAN+rVV10": -7.8, "HSE06+rVV10": -7.2, "rev-vdW-DF2": -6.5, "RPBE": -8.5, "spread_in_decades": 1.9}}, "landing_from_above": {"height_A": 1.75, "nearest_neighbours_A": {"Mo": [2.55, 2.55, 2.56]}, "guest_hirshfeld_moment_muB": 0.0, "guest_bader_charge_e": 1.16, "largest_move_of_a_sheet_atom_A": 0.16, "cell_moment_muB": {"r²SCAN+rVV10": 0.0, "HSE06+rVV10": 0.0, "rev-vdW-DF2": 0.0, "RPBE": 0.0}, "highest_filled_and_lowest_empty_level_from_the_upper_vacuum_eV": {"r²SCAN+rVV10": [-5.66, -4.57], "HSE06+rVV10": [-5.91, -4.38]}}, "top_of_the_path": {"height_A": -0.5, "nearest_neighbours_A": {"Mo": [2.18, 2.2, 2.8, 2.86], "S": [2.52]}, "guest_hirshfeld_moment_muB": 0.24, "guest_bader_charge_e": 0.89, "largest_move_of_a_sheet_atom_A": 0.73, "cell_moment_muB": {"r²SCAN+rVV10": 0.0, "HSE06+rVV10": 0.0, "rev-vdW-DF2": 0.0, "RPBE": 0.0}, "highest_filled_and_lowest_empty_level_from_the_upper_vacuum_eV": {"r²SCAN+rVV10": [-5.81, -5.28], "HSE06+rVV10": [-6.17, -5.13]}, "energy_of_bending_the_sheet_alone_eV": 2.96}, "path": {"about": "From above to below, in r²SCAN+rVV10, without the finer mesh. Energies count from the landing from above, and the images' include the smearing's entropy.", "steps": [{"minimum_eV": 0.0, "height_A": 1.75, "nearest_neighbours_A": {"Mo": [2.55, 2.55, 2.56]}}, {"hop": "climbed", "top_eV": 2.75, "images_height_A": [1.75, 1.64, 1.04, 0.13, -0.5, -1.3, -1.69, -1.75], "images_eV": [0.0, 0.38, 2.03, 2.69, 2.78, 1.43, 0.19, 0.0], "images_cell_moment_muB": [0, 0, 0, 0, 0, 0, 0, 0]}, {"minimum_eV": 0.0, "height_A": -1.75, "nearest_neighbours_A": {"Mo": [2.55, 2.55, 2.56]}}], "crosses_this_far_from_the_axis_A": 1.0, "higher_paths_tops_eV": [3.17]}, "structures": {"about": "Cartesian positions in Å, from r²SCAN+rVV10, of the guest and of 24 of the sheet's atoms about its way.", "cell": [[14.561, 8.407, 0.0], [-14.561, 8.407, 0.0], [0.0, 0.0, 17.0]], "empty": ["Mo 3.17 -1.83 0.00", "Mo 1.47 0.85 0.00", "S 3.11 0.02 1.53", "S 3.11 0.02 -1.53", "Mo 4.81 0.94 0.00", "Mo -1.47 0.85 0.00", "Mo -3.22 3.69 0.00", "S -1.57 2.69 1.53", "S -1.57 2.69 -1.53", "Mo 0.00 3.67 0.00", "S 1.57 2.69 1.53", "S 1.57 2.69 -1.53", "S 0.00 5.56 1.53", "S 0.00 5.56 -1.53", "Mo 3.22 3.69 0.00", "Mo -3.17 -1.83 0.00", "S -1.54 -2.71 1.53", "S -1.54 -2.71 -1.53", "Mo 0.00 -1.69 0.00", "S 1.54 -2.71 1.53", "S 1.54 -2.71 -1.53", "Mo -4.81 0.94 0.00", "S -3.11 0.02 1.53", "S -3.11 0.02 -1.53"], "landing_from_above": ["Ti -0.01 0.01 1.70", "Mo 3.21 -1.86 -0.02", "Mo 1.57 0.91 -0.10", "S 3.11 0.01 1.52", "S 3.21 -0.03 -1.58", "Mo 4.82 0.93 0.00", "Mo -1.57 0.91 -0.10", "Mo -3.22 3.71 -0.01", "S -1.56 2.69 1.52", "S -1.58 2.80 -1.58", "Mo 0.00 3.71 -0.02", "S 1.56 2.69 1.52", "S 1.58 2.80 -1.58", "S 0.00 5.58 1.53", "S 0.00 5.61 -1.52", "Mo 3.22 3.71 0.00", "Mo -3.21 -1.86 -0.02", "S -1.55 -2.70 1.52", "S -1.64 -2.77 -1.58", "Mo 0.00 -1.81 -0.09", "S 1.55 -2.70 1.52", "S 1.64 -2.77 -1.58", "Mo -4.82 0.93 -0.01", "S -3.11 0.01 1.52", "S -3.21 -0.04 -1.58"], "top_of_the_path": ["Ti -0.06 0.95 -0.55", "Mo 3.23 -1.80 0.01", "Mo 2.07 1.17 -0.04", "S 3.37 0.02 1.58", "S 3.43 0.00 -1.60", "Mo 5.01 0.91 0.01", "Mo -2.18 0.71 -0.11", "Mo -3.18 3.67 -0.03", "S -1.48 2.57 1.36", "S -1.56 2.67 -1.61", "Mo 0.15 3.76 -0.06", "S 1.72 2.91 1.57", "S 1.78 2.91 -1.66", "S 0.04 5.58 1.52", "S 0.05 5.64 -1.56", "Mo 3.32 3.83 -0.01", "Mo -3.34 -1.93 -0.02", "S -1.68 -2.76 1.56", "S -1.64 -2.76 -1.54", "Mo -0.19 -1.79 0.04", "S 1.52 -2.65 1.54", "S 1.50 -2.64 -1.47", "Mo -5.01 0.87 -0.02", "S -3.45 -0.15 1.62", "S -3.56 -0.18 -1.71"]}, "run_times": ["relaxation with r²SCAN+rVV10 in our DFT code (3 atoms): 6 s on 8 vCPUs (AMD EPYC).", "starting structures, relaxed by the learned potential PET-MAD-S 1.6 (79 atoms): 62 s on 4 vCPUs (AMD EPYC).", "r²SCAN+rVV10 relaxations in our DFT code, with searches for lower electronic states, 21 runs (79 to 80 atoms): 154 to 1,665 s each on 16 vCPUs (AMD EPYC, AMD EPYC 9755, Intel Xeon).", "a search for resting places and paths, by the learned potential PET-MAD-S 1.6 (80 atoms): 873 s on 8 vCPUs (AMD EPYC).", "r²SCAN+rVV10 climbing elastic band in our DFT code, with a search for lower electronic states at its top, 4 runs (80 atoms): 1,386 to 2,873 s each on 16 vCPUs (AMD EPYC, Intel Xeon).", "single points in our DFT code, with searches for lower electronic states, by r²SCAN+rVV10, rev-vdW-DF2, RPBE, 4 runs (1 to 80 atoms): 459 to 1,751 s each on 16 vCPUs (AMD EPYC, Intel Xeon).", "HSE06+rVV10 single point in our DFT code, started from r²SCAN+rVV10's, with searches for lower electronic states, 3 runs (1 to 80 atoms): 15 to 92 s each on one H100.", "single points in our DFT code, with searches for lower electronic states, by r²SCAN+rVV10 (79 atoms): 657 s on 16 vCPUs (Intel Xeon).", "r²SCAN+rVV10 single points of the free atom in our DFT code, from 2 starts of its spin, with searches for lower electronic states (1 atoms): 104 s on 8 vCPUs (AMD EPYC).", "rev-vdW-DF2 single points of the free atom in our DFT code, from 2 starts of its spin, with searches for lower electronic states (1 atoms): 72 s on 8 vCPUs (AMD EPYC).", "RPBE single points of the free atom in our DFT code, from 2 starts of its spin, with searches for lower electronic states (1 atoms): 42 s on 8 vCPUs (AMD EPYC).", "HSE06+rVV10 single points of the free atom in our DFT code, from 2 starts of its spin, with searches for lower electronic states (1 atoms): 213 s on 8 vCPUs (AMD EPYC).", "HSE06+rVV10 single point in our DFT code, started from r²SCAN+rVV10's, with searches for lower electronic states (79 atoms): 44 s on one H200.", "r²SCAN+rVV10 relaxation of the solid metal in our DFT code (2 atoms): 10 s on 8 vCPUs (AMD EPYC)."]}